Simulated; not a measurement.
{"formula": "MgSc6S8", "space_group": "Fm-3m", "property": "electric field gradients and quadrupole couplings", "method": {"name": "r²SCAN", "program": "dft", "known_error": "In our tests on 74 crystals, 83 quadrupole couplings of various elements lay typically 10% from the measured ones, and within 25% four times in five, though small ones can be far off."}, "notes": ["The gradients are for atoms at rest. Vzz is the tensor's principal value of largest size. A coupling is the size of eQVzz/h, for the isotope's tabulated quadrupole moment Q (Stone, IAEA, INDC(NDS)-0833, 2021). A site's number counts its element's sites in the structure's order."], "caution": "Some of these results are doubtful; see the notes after them.", "values": {"sites": {"Mg": {"Vzz_1e21_V_per_m2": 0.0}, "Sc": {"Vzz_1e21_V_per_m2": -0.03}, "S1": {"Vzz_1e21_V_per_m2": 0.0}, "S2": {"Vzz_1e21_V_per_m2": -2.33, "asymmetry": 0.0, "isotope": "33S", "quadrupole_coupling_size_MHz": 3.91, "highest_NQR_line_MHz": 1.96}}}, "structure": {"cell": {"a": 10.389}, "sites": [["Mg", "4a", 0, 0, 0], ["Sc", "24d", 0, 0.25, 0.25], ["S", "8c", 0.25, 0.25, 0.25], ["S", "24e", 0.2476, 0, 0]], "relaxed_in": "r²SCAN", "starting_structure": "a calculated one from the Alexandria database"}, "ground_state": {"method": "r²SCAN", "program": "dft", "energy_above_hull_meV_per_atom": 15, "magnetic_order": "none"}, "notes_on_the_results": {"notes": ["At Sc, a coarser mesh of k-points changes the gradient by 54%.", "Among the atoms of Sc, Vzz lies along 6 different directions.", "At S2, a coarser mesh of k-points may change the gradient by up to a quarter, or by 0.04 × 10²¹ V/m² where it is small.", "At Sc the asymmetry comes out as 0.06, with Vzz along ⟨110⟩, and 45Sc's coupling and highest NQR line as 0.182 and 0.039 MHz. Only Vzz is given as a value, and it shows only that the gradient is near zero, since in a metal so small a one may be mostly the k-mesh's noise."]}, "run_times": {"this_property": ["r²SCAN single point with electric field gradients, 2 runs (15 atoms): 10 s (7×7×7 k-mesh) and 15 s (9×9×9 k-mesh) on 4 vCPUs (AMD EPYC)."]}}